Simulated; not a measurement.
{"formula": "Ba2Pd6SiSb", "space_group": "R-3m", "property": "Bader charges", "method": {"name": "r²SCAN, with Bader's analysis of the density", "program": "our DFT code", "known_error": "In our tests on over 100 crystals, our DFT code's and VASP's mean charges of an element differed by 0.01 e in the median, and by about 0.3 e at most, in perchlorates, where our DFT code's match a calculation with all the electrons."}, "notes": ["A Bader charge is not an oxidation state: in a salt it's usually smaller, and in an alloy it also counts how the atoms share the space.", "Our own script averages the atoms' charges, and gives any maximum of the density on a bond between two like atoms of a non-metal or metalloid to those atoms.", "Electrons between the atoms, as in an electride, count as an atom's unless the density has a maximum there.", "The values leave out spin–orbit coupling."], "values": {"mean_charges_e": {"Ba": 1.35, "Pd": -0.58, "Si": 0.77, "Sb": 0.03}, "mean_basin_volumes_Å3": {"Ba": 27.1, "Pd": 23.0, "Si": 13.3, "Sb": 22.9}}, "structure": {"cell": {"a": 6.904, "c": 16.595}, "sites": [["Ba", "6c", 0, 0, 0.2795], ["Pd", "18h", 0.1317, 0.8683, 0.1092], ["Si", "3a", 0, 0, 0], ["Sb", "3b", 0, 0, 0.5]], "relaxed_in": "r²SCAN", "starting_structure": "a calculated one from the Alexandria database"}, "ground_state": {"method": "r²SCAN", "program": "our DFT code", "energy_above_hull_meV_per_atom": 55, "magnetic_order": "none"}, "run_times": {"this_property": ["Our DFT code, r²SCAN single point with Bader charges (10 atoms, 432 k-points): 44 s on 4 vCPUs (Intel Xeon)."]}}